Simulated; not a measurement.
{"series": "Core levels of the products of the adsorption of the compounds SiX4 on bare Ge(100), with buckled dimers (p(2×2))", "what_changes": "the ligands", "about": "These values are gathered from the members' own records, and the series may have further members that aren't given here. A pair of members is compared in the methods that have both. The methods disagree on it if two put it in opposite orders, each by more than any stated margin, and it's otherwise too close to tell if one is within that margin. Signs are counted likewise. A percentage is null where the mean size is within the margin. Agreement between methods doesn't show that they're right.", "quantities": [{"quantity": "Si 2p3/2 binding energy from the clean face's vacuum level, in eV", "methods_and_checks": ["Plane-wave PAW DFT in VASP 6.6.1, as the difference of total energies with and without a core hole, corrected on a surface for the hole's periodic images. Each functional takes the same structure, which r²SCAN+rVV10 in our DFT code relaxed, mostly from a learned potential's proposal. Each element's binding energies are tied to one measured line, so the functionals' agreement on their size shows little, and it's their changes between members that test them. The runs have a frozen core, and on our test molecules r²SCAN's 2p shifts of Al, Si, P and S were on average 6 to 7% larger than all-electron PySCF's, by up to 0.6 eV, and some metals' were off by as large a share or more. A small shift whose initial- and final-state parts nearly cancel can be off by a larger one. A member with unlike atoms of an element gives the sort that its note names. Unless the quantity names an element, that atom can be of another element from one member to the next, as the one that binds comes first. Outside metals each face has its own zero, its vacuum level, so a change of binding energy between faces includes that of their potentials, and spectra wouldn't show it as it stands. Members can differ in their site and coverage, and their own records have the known errors."], "members": [{"member": "SiCl4", "note": "2p3/2 of Si in Cl3Si, bonded to 3 Cl, and to Ge of the surface; its sort is unchecked against measurements", "r²SCAN": 107.08, "HSE06": 107.14, "PBEsol": 106.89}, {"member": "SiI4", "note": "2p3/2 of Si in I2Si, bonded to 2 I, and to Ge of the surface; its own record has a doubt; its sort is unchecked against measurements", "r²SCAN": 105.26, "HSE06": 105.43, "PBEsol": 105.33}], "agreement": {"margin": 0.1, "all methods": {"on_each_member's_sign": {"agree": 2, "disagree": 0}, "on_each_pair's_order": {"agree": 1, "disagree": 0}}, "HSE06 against r²SCAN": {"on_each_member's_sign": {"agree": 2, "disagree": 0}, "on_each_pair's_order": {"agree": 1, "disagree": 0}, "mean_difference": 0.115, "mean_absolute_difference_as_percent_of_the_mean_size": 0.1, "mean_absolute_difference_in_changes_between_members_as_percent_of_their_mean_size": 6.0}, "PBEsol against r²SCAN": {"on_each_member's_sign": {"agree": 2, "disagree": 0}, "on_each_pair's_order": {"agree": 1, "disagree": 0}, "mean_difference": -0.06, "mean_absolute_difference_as_percent_of_the_mean_size": 0.1, "mean_absolute_difference_in_changes_between_members_as_percent_of_their_mean_size": 14.3}}}, {"quantity": "shift of the named atom's line from the free molecule's, in eV", "methods_and_checks": ["Plane-wave PAW DFT in VASP 6.6.1, as the difference of total energies with and without a core hole, corrected on a surface for the hole's periodic images. Each functional takes the same structure, which r²SCAN+rVV10 in our DFT code relaxed, mostly from a learned potential's proposal. Each element's binding energies are tied to one measured line, so the functionals' agreement on their size shows little, and it's their changes between members that test them. The runs have a frozen core, and on our test molecules r²SCAN's 2p shifts of Al, Si, P and S were on average 6 to 7% larger than all-electron PySCF's, by up to 0.6 eV, and some metals' were off by as large a share or more. A small shift whose initial- and final-state parts nearly cancel can be off by a larger one. A member with unlike atoms of an element gives the sort that its note names. Unless the quantity names an element, that atom can be of another element from one member to the next, as the one that binds comes first. Outside metals each face has its own zero, its vacuum level, so a change of binding energy between faces includes that of their potentials, and spectra wouldn't show it as it stands. Members can differ in their site and coverage, and their own records have the known errors."], "members": [{"member": "SiCl4", "note": "2p3/2 of Si in Cl3Si, bonded to 3 Cl, and to Ge of the surface; counted from free SiCl4's Si bonded to 4 Cl; its sort is unchecked against measurements", "r²SCAN": -3.12, "HSE06": -3.13, "PBEsol": -3.1}, {"member": "SiI4", "note": "2p3/2 of Si in I2Si, bonded to 2 I, and to Ge of the surface; counted from free SiI4's Si bonded to 4 I; its own record has a doubt; its sort is unchecked against measurements", "r²SCAN": -3.53, "HSE06": -3.47, "PBEsol": -3.38}], "agreement": {"margin": 0.1, "all methods": {"on_each_member's_sign": {"agree": 2, "disagree": 0}, "on_each_pair's_order": {"agree": 1, "disagree": 0}}, "HSE06 against r²SCAN": {"on_each_member's_sign": {"agree": 2, "disagree": 0}, "on_each_pair's_order": {"agree": 1, "disagree": 0}, "mean_difference": 0.025, "mean_absolute_difference_as_percent_of_the_mean_size": 1.1, "mean_absolute_difference_in_changes_between_members_as_percent_of_their_mean_size": 17.1}, "PBEsol against r²SCAN": {"on_each_member's_sign": {"agree": 2, "disagree": 0}, "on_each_pair's_order": {"agree": 1, "disagree": 0}, "mean_difference": 0.085, "mean_absolute_difference_as_percent_of_the_mean_size": 2.6, "mean_absolute_difference_in_changes_between_members_as_percent_of_their_mean_size": 31.7}}}, {"quantity": "shift from the substrate's own line, of a surface atom that the species has changed, in eV", "methods_and_checks": ["Plane-wave PAW DFT in VASP 6.6.1, as the difference of total energies with and without a core hole, corrected on a surface for the hole's periodic images. Each functional takes the same structure, which r²SCAN+rVV10 in our DFT code relaxed, mostly from a learned potential's proposal. Each element's binding energies are tied to one measured line, so the functionals' agreement on their size shows little, and it's their changes between members that test them. The runs have a frozen core, and on our test molecules r²SCAN's 2p shifts of Al, Si, P and S were on average 6 to 7% larger than all-electron PySCF's, by up to 0.6 eV, and some metals' were off by as large a share or more. A small shift whose initial- and final-state parts nearly cancel can be off by a larger one. A member with unlike atoms of an element gives the sort that its note names. Unless the quantity names an element, that atom can be of another element from one member to the next, as the one that binds comes first. Outside metals each face has its own zero, its vacuum level, so a change of binding energy between faces includes that of their potentials, and spectra wouldn't show it as it stands. Members can differ in their site and coverage, and their own records have the known errors."], "members": [{"member": "SiCl4", "note": "3d5/2 of surface Ge bonded to 3 Ge, and to Cl of the species; its sort is unchecked against measurements", "r²SCAN": 0.49, "HSE06": 0.52, "PBEsol": 0.44}, {"member": "SiI4", "note": "3d5/2 of surface Ge bonded to 3 Ge, and to Si of the species; its own record has a doubt; its sort is unchecked against measurements", "r²SCAN": -0.24, "HSE06": -0.22, "PBEsol": -0.23}], "agreement": {"margin": 0.1, "all methods": {"on_each_member's_sign": {"agree": 2, "disagree": 0}, "on_each_pair's_order": {"agree": 1, "disagree": 0}}, "HSE06 against r²SCAN": {"on_each_member's_sign": {"agree": 2, "disagree": 0}, "on_each_pair's_order": {"agree": 1, "disagree": 0}, "mean_difference": 0.025, "mean_absolute_difference_as_percent_of_the_mean_size": 6.8, "mean_absolute_difference_in_changes_between_members_as_percent_of_their_mean_size": 1.4}, "PBEsol against r²SCAN": {"on_each_member's_sign": {"agree": 2, "disagree": 0}, "on_each_pair's_order": {"agree": 1, "disagree": 0}, "mean_difference": -0.02, "mean_absolute_difference_as_percent_of_the_mean_size": 8.2, "mean_absolute_difference_in_changes_between_members_as_percent_of_their_mean_size": 8.2}}}]}